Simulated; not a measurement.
{"material": "amorphous SiO₂/largely crystalline HfO₂ with an oxide layer of 50% Mg and 50% Nb, at 10.9×10¹⁴ cations/cm²", "family": "thinner and thicker dipole layers between amorphous silica and largely crystalline hafnia", "design": {"dopant": "Mg", "codopant": "Nb", "share": 50, "cations": 12}, "added_cations_1e14_per_cm2": {"Mg": 5.44, "Nb": 5.44}, "method": "Learned potentials made this structure. NEP89 quenched the two films, and PET-MAD relaxed them, and then, with every mass set to 25 u, melted the middle of the stack at 5000 K, held it at 3200 K for 4.5 ps, cooled it to 1400 K in 9 ps and then to 100 K, and relaxed it. r²SCAN at 500 eV (PAW, Γ point, dipole correction) then relaxed it for up to 12 steps, towards 0.12 eV/Å. Atoms tagged 0 stayed where the potentials put them, and those tagged 2 moved as one body. The undoped stacks' and crystalline oxides' values were calculated beforehand in the DFT code, with the same PAW files. A threshold shift is the vacuum step of a blank, which is the same stack with a layer of HfO₂, less this stack's. The blank's layer has as many cations as this one. What HSE06 adds to the blank is taken from a blank with eight. No cell was tested for whether bonds still join the silica to the hafnia.", "check_against_measurements": "At this dose the method failed its check. With La, Al and Y, mean shifts from the blank were 0.37 V off, where predicting no shift gives 0.29, though the three came out in the measured order. From the stack with no layer, which wasn't the check's zero, they were 0.20 V off. The measured values were interpolated or scaled from other doses, and the other elements and quantities are unchecked at this one. Measured with Mg alone, in other stacks: −0.2 V (Ritzenthaler et al., ICICDT 2015) and −0.5 V (Sato et al., VLSI Symposium 2008), both at unknown doses. No measured shift was compared for Nb.", "limits": "There is no silicon channel, gate metal or fixed charge, and the layer was put at the interface by hand. The potentials have no explicit long-range electrostatics. PET-MAD's energies favour large dipoles more than r²SCAN's do, so it probably exaggerates differences between layers. The slab's free faces can set its gap. The melt's height is fixed by an assumed volume for each oxide, which the added thickness mostly repeats.", "note": "This is one small glass. Its step scatters from glass to glass by 0.6 to 1.2 V, depending on the layer, so only the mean of many is a prediction. A state's shares are as the DFT code divides it among the atoms, and another division would give other shares.", "zero_of_the_shifts": "The blank only adds HfO₂ to HfO₂, which should shift nothing, yet its vacuum step lies 0.41 ± 0.05 V from that of the stack with no layer, for an unknown cause. So the zero of these shifts is unsure by about that much, and those from the blank were mostly more negative than the measured ones. This layer's mean shift is negative from the blank and positive from the stack with no layer, so the calculation doesn't show which way it moves a threshold.", "threshold_shift_of_all_cells_V": {"mean": -0.16, "standard_error": 0.075, "cells": 128, "mean_from_the_stack_with_no_layer": 0.25}, "r2SCAN": {"vacuum_step_hafnia_less_silica_eV": -0.712, "slab_gap_eV": 3.504, "highest_filled_state_shares": {"Si": 0.0, "O": 0.94, "Hf": 0.05, "Nb": 0.0, "Mg": 0.01}, "lowest_empty_state_shares": {"Si": 0.0, "O": 0.33, "Hf": 0.04, "Nb": 0.63, "Mg": 0.0}, "threshold_shift_V": -0.637, "largest_force_left_eV_per_angstrom": 0.109, "dopants": {"Mg": {"effective_coordination_number": 4.59, "oxygen_bond_angstrom": 2.077, "share_of_its_oxygens_on_Si": 0.36, "share_of_its_oxygens_on_Hf": 0.61}, "Nb": {"effective_coordination_number": 4.23, "oxygen_bond_angstrom": 1.895, "share_of_its_oxygens_on_Si": 0.12, "share_of_its_oxygens_on_Hf": 0.58}}, "Si_O_Si_bridges": 43, "oxygens_on_one_Si": 10, "O_O_bonds": 0}, "structure_from_the_learned_potentials": {"cell_angstrom": [10.5, 10.5, 30.0], "elements": "Si O Si Si Si O O O O Si O O Si O O O O O Si O O Si O O Si Si O Si O Si O O O O Si O O Si O Si O O O Si Si O Si Si Si O Si O O O Si O O O O O O O O Si O O O O O Si O O O Hf Hf Hf Hf Hf Hf O Hf O Hf O O O O O Hf Hf O O O O Hf O O O Hf O O O O O Hf O O O O Hf Hf Hf Hf O O O O O O O O Hf O Hf O O O Hf O O O O Hf O O O O Hf O Hf O O Hf O Nb Mg O O Mg Nb O Mg O Nb O O O Nb O O O O Mg Nb O Mg O Nb O O O Mg O O O O O", "tags": "111101100011101111100011001001100010010001111001001111000110010000110111121221211111212122211222211112121211212212112211112112211122112222221222111111111111111111111111111111111", "positions_angstrom": [[8.571, 9.054, 11.894], [7.626, 10.362, 11.658], [6.116, 7.604, 11.724], [2.324, 7.348, 9.518], [8.864, 7.868, 6.408], [10.244, 2.553, 12.512], [1.464, 6.176, 10.232], [5.533, 2.681, 6.746], [7.373, 4.471, 6.106], [2.384, 2.802, 8.961], [2.724, 9.813, 12.865], [9.446, 3.962, 10.353], [4.772, 5.02, 11.861], [10.433, 10.126, 8.636], [4.346, 10.242, 10.624], [8.77, 1.284, 9.828], [8.904, 8.363, 10.42], [3.506, 1.942, 9.745], [7.91, 7.49, 9.47], [9.747, 3.645, 5.457], [7.304, 3.575, 8.55], [9.928, 2.061, 5.837], [5.97, 6.07, 12.297], [9.307, 5.246, 13.625], [4.35, 5.27, 8.866], [6.373, 3.944, 7.256], [2.562, 8.424, 10.692], [0.784, 9.171, 7.624], [3.167, 4.187, 8.746], [1.77, 5.801, 11.766], [1.242, 4.294, 11.932], [6.188, 0.344, 5.727], [8.029, 0.079, 7.572], [1.421, 7.861, 8.31], [0.197, 3.295, 11.132], [2.064, 2.247, 7.498], [4.922, 0.519, 8.079], [5.344, 3.969, 14.414], [10.311, 8.581, 6.487], [8.949, 4.845, 6.238], [3.718, 6.763, 8.945], [0.88, 6.753, 12.762], [7.473, 7.959, 12.586], [8.562, 4.503, 9.119], [4.74, 0.93, 9.633], [1.906, 10.106, 6.941], [2.13, 1.106, 6.364], [7.54, 1.309, 10.916], [5.07, 1.144, 6.579], [5.334, 5.141, 7.597], [3.596, 9.264, 11.631], [4.793, 8.339, 12.208], [6.147, 1.492, 10.132], [8.007, 5.9, 9.696], [7.746, 10.481, 5.966], [3.649, 1.097, 5.781], [9.071, 6.394, 5.733], [5.051, 4.84, 10.279], [4.86, 3.73, 12.832], [9.815, 1.931, 7.466], [0.899, 1.515, 5.366], [5.302, 2.85, 15.584], [9.45, 4.824, 7.795], [9.256, 0.728, 8.405], [8.181, 7.773, 7.893], [7.981, 8.925, 5.527], [3.353, 5.803, 12.061], [7.643, 2.54, 11.924], [8.751, 1.072, 5.249], [0.178, 5.98, 14.103], [6.418, 7.795, 10.133], [1.087, 2.688, 9.921], [0.183, 5.632, 19.616], [7.116, 9.164, 24.322], [6.933, 5.47, 20.46], [8.866, 6.58, 23.223], [5.363, 1.328, 23.22], [3.503, 2.625, 20.686], [5.364, 6.578, 23.224], [2.512, 7.697, 14.755], [5.216, 0.174, 19.264], [6.32, 9.079, 18.106], [1.626, 9.678, 17.994], [5.45, 6.512, 21.185], [1.863, 10.459, 24.691], [9.846, 2.981, 15.259], [0.119, 5.171, 22.743], [0.682, 0.636, 18.758], [0.115, 9.167, 24.322], [1.864, 6.578, 23.227], [0.111, 10.421, 22.738], [3.632, 7.084, 19.233], [5.256, 1.444, 21.083], [3.612, 10.416, 22.736], [0.115, 3.914, 24.324], [7.116, 2.441, 22.932], [1.862, 2.765, 24.748], [2.177, 4.051, 20.257], [8.487, 3.166, 13.6], [10.314, 7.254, 15.073], [8.686, 6.758, 21.09], [8.866, 8.016, 24.749], [9.142, 1.498, 21.136], [5.364, 10.457, 24.693], [8.327, 9.884, 18.027], [0.116, 7.697, 22.932], [7.583, 9.99, 16.012], [3.764, 4.601, 17.858], [8.862, 10.457, 24.697], [2.359, 5.666, 18.99], [8.866, 1.329, 23.222], [3.615, 9.164, 24.321], [0.049, 7.52, 20.503], [1.864, 8.018, 24.751], [5.343, 9.203, 20.697], [8.992, 1.238, 17.19], [7.116, 10.414, 22.737], [3.614, 7.69, 22.935], [4.465, 7.25, 16.664], [9.274, 9.277, 20.078], [1.427, 9.151, 20.69], [3.493, 8.341, 20.688], [0.114, 2.449, 22.929], [0.171, 0.281, 20.607], [10.238, 3.201, 18.667], [7.116, 7.691, 22.933], [8.862, 5.207, 24.694], [5.276, 3.325, 17.908], [1.882, 1.51, 21.119], [7.278, 0.422, 19.546], [5.365, 2.765, 24.746], [3.611, 5.164, 22.741], [10.37, 3.918, 20.514], [5.842, 3.73, 19.857], [7.112, 5.165, 22.738], [3.614, 2.442, 22.933], [5.362, 5.206, 24.696], [3.613, 3.913, 24.324], [8.866, 2.765, 24.75], [1.862, 1.33, 23.218], [7.636, 1.624, 14.528], [5.365, 8.016, 24.747], [7.115, 3.913, 24.322], [1.864, 5.208, 24.703], [2.72, 0.346, 14.689], [7.286, 2.261, 20.615], [2.733, 10.413, 16.515], [8.502, 7.751, 17.814], [7.533, 6.261, 13.931], [3.083, 6.323, 15.725], [7.038, 6.95, 15.666], [9.566, 0.109, 15.44], [3.384, 9.748, 19.122], [10.104, 7.073, 17.054], [1.388, 5.056, 14.636], [1.7, 6.181, 17.055], [6.924, 4.372, 14.223], [9.167, 3.136, 17.127], [7.403, 3.496, 17.449], [4.4, 5.207, 14.857], [8.424, 4.006, 20.636], [5.805, 1.202, 17.418], [7.301, 9.318, 21.035], [6.289, 7.337, 17.262], [4.852, 0.142, 14.699], [0.969, 8.715, 13.58], [9.567, 5.344, 16.938], [6.275, 0.843, 15.611], [0.772, 7.798, 18.575], [6.558, 6.004, 18.522], [4.016, 1.987, 18.897], [1.052, 3.187, 14.081], [10.24, 9.345, 16.911], [1.907, 6.76, 21.124], [2.608, 2.116, 14.443], [0.884, 10.472, 14.608], [9.771, 9.241, 12.863]]}, "structure_after_r2SCAN": {"cell_angstrom": [10.5, 10.5, 30.0], "elements": "Si O Si Si Si O O O O Si O O Si O O O O O Si O O Si O O Si Si O Si O Si O O O O Si O O Si O Si O O O Si Si O Si Si Si O Si O O O Si O O O O O O O O Si O O O O O Si O O O Hf Hf Hf Hf Hf Hf O Hf O Hf O O O O O Hf Hf O O O O Hf O O O Hf O O O O O Hf O O O O Hf Hf Hf Hf O O O O O O O O Hf O Hf O O O Hf O O O O Hf O O O O Hf O Hf O O Hf O Nb Mg O O Mg Nb O Mg O Nb O O O Nb O O O O Mg Nb O Mg O Nb O O O Mg O O O O O", "tags": "111101100011101111100011001001100010010001111001001111000110010000110111121221211111212122211222211112121211212212112211112112211122112222221222111111111111111111111111111111111", "positions_angstrom": [[8.551, 9.038, 11.906], [7.615, 10.346, 11.659], [6.108, 7.57, 11.691], [2.302, 7.297, 9.501], [8.864, 7.868, 6.408], [10.258, 2.44, 12.432], [1.459, 6.081, 10.146], [5.533, 2.681, 6.746], [7.373, 4.471, 6.106], [2.384, 2.802, 8.961], [2.725, 9.819, 12.769], [9.446, 3.932, 10.33], [4.781, 4.967, 11.814], [10.433, 10.126, 8.636], [4.29, 10.147, 10.502], [8.756, 1.264, 9.823], [8.911, 8.363, 10.431], [3.502, 1.942, 9.759], [7.926, 7.488, 9.471], [9.747, 3.645, 5.457], [7.304, 3.575, 8.55], [9.928, 2.061, 5.837], [5.96, 6.035, 12.258], [9.305, 5.168, 13.471], [4.35, 5.27, 8.866], [6.373, 3.944, 7.256], [2.51, 8.33, 10.716], [0.784, 9.171, 7.624], [3.167, 4.187, 8.746], [1.763, 5.716, 11.685], [1.253, 4.207, 11.857], [6.188, 0.344, 5.727], [8.029, 0.079, 7.572], [1.421, 7.861, 8.31], [0.186, 3.225, 11.081], [2.064, 2.247, 7.498], [4.922, 0.519, 8.079], [5.366, 3.878, 14.308], [10.311, 8.581, 6.487], [8.949, 4.845, 6.238], [3.718, 6.763, 8.945], [0.843, 6.69, 12.629], [7.459, 7.925, 12.554], [8.562, 4.498, 9.116], [4.714, 0.907, 9.626], [1.906, 10.106, 6.941], [2.13, 1.106, 6.364], [7.523, 1.284, 10.902], [5.07, 1.144, 6.579], [5.334, 5.141, 7.597], [3.582, 9.207, 11.569], [4.783, 8.303, 12.162], [6.115, 1.442, 10.152], [8.037, 5.901, 9.709], [7.746, 10.481, 5.966], [3.649, 1.097, 5.781], [9.071, 6.394, 5.733], [5.088, 4.819, 10.238], [4.894, 3.638, 12.724], [9.815, 1.931, 7.466], [0.899, 1.515, 5.366], [5.331, 2.749, 15.463], [9.45, 4.824, 7.795], [9.256, 0.728, 8.405], [8.181, 7.773, 7.893], [7.981, 8.925, 5.527], [3.347, 5.727, 11.988], [7.639, 2.545, 11.857], [8.751, 1.072, 5.249], [0.169, 5.897, 13.967], [6.425, 7.783, 10.107], [1.06, 2.628, 9.862], [0.196, 5.507, 19.445], [7.177, 9.072, 24.076], [6.966, 5.356, 20.224], [8.927, 6.488, 22.977], [5.424, 1.236, 22.974], [3.573, 2.565, 20.459], [5.425, 6.486, 22.978], [2.488, 7.621, 14.564], [5.266, 0.064, 19.081], [6.358, 8.964, 17.913], [1.685, 9.505, 17.821], [5.498, 6.423, 20.941], [1.924, 10.367, 24.445], [9.893, 2.894, 15.133], [0.18, 5.08, 22.497], [0.776, 0.514, 18.508], [0.176, 9.075, 24.076], [1.925, 6.486, 22.981], [0.172, 10.329, 22.492], [3.688, 6.974, 18.977], [5.312, 1.337, 20.855], [3.674, 10.324, 22.49], [0.176, 3.823, 24.078], [7.177, 2.35, 22.686], [1.923, 2.673, 24.502], [2.197, 3.949, 20.072], [8.513, 3.107, 13.53], [10.279, 7.136, 14.953], [8.709, 6.694, 20.853], [8.927, 7.924, 24.503], [9.234, 1.437, 20.883], [5.425, 10.365, 24.447], [8.375, 9.75, 17.856], [0.177, 7.605, 22.686], [7.607, 9.836, 15.806], [3.787, 4.479, 17.711], [8.924, 10.366, 24.451], [2.377, 5.572, 18.809], [8.927, 1.237, 22.976], [3.676, 9.073, 24.075], [0.087, 7.411, 20.294], [1.925, 7.926, 24.505], [5.418, 9.083, 20.504], [9.022, 1.076, 16.99], [7.178, 10.323, 22.491], [3.675, 7.599, 22.689], [4.451, 7.177, 16.455], [9.355, 9.179, 19.837], [1.484, 9.049, 20.418], [3.585, 8.206, 20.456], [0.175, 2.357, 22.683], [0.26, 0.197, 20.357], [10.297, 3.046, 18.511], [7.176, 7.599, 22.687], [8.922, 5.115, 24.448], [5.303, 3.219, 17.72], [1.941, 1.423, 20.883], [7.346, 0.282, 19.369], [5.426, 2.673, 24.5], [3.672, 5.072, 22.495], [10.417, 3.776, 20.358], [5.846, 3.625, 19.695], [7.173, 5.073, 22.492], [3.675, 2.35, 22.687], [5.424, 5.114, 24.45], [3.674, 3.821, 24.078], [8.927, 2.674, 24.504], [1.923, 1.238, 22.972], [7.662, 1.556, 14.411], [5.426, 7.924, 24.501], [7.176, 3.821, 24.076], [1.925, 5.116, 24.457], [2.783, 0.299, 14.594], [7.352, 2.151, 20.384], [2.82, 10.23, 16.371], [8.515, 7.593, 17.672], [7.546, 6.172, 13.819], [3.077, 6.249, 15.532], [7.039, 6.893, 15.509], [9.596, -0.096, 15.248], [3.464, 9.624, 18.928], [10.104, 6.905, 16.922], [1.394, 4.979, 14.463], [1.727, 6.034, 16.854], [6.941, 4.297, 14.144], [9.217, 2.985, 16.994], [7.461, 3.326, 17.355], [4.403, 5.108, 14.714], [8.472, 3.921, 20.433], [5.88, 1.076, 17.257], [7.366, 9.173, 20.825], [6.26, 7.228, 17.09], [4.886, 0.068, 14.52], [1.001, 8.661, 13.485], [9.579, 5.172, 16.768], [6.331, 0.706, 15.46], [0.836, 7.615, 18.38], [6.545, 5.829, 18.274], [4.054, 1.874, 18.685], [1.083, 3.078, 14.015], [10.285, 9.177, 16.751], [1.977, 6.654, 20.882], [2.668, 2.079, 14.422], [0.945, 10.42, 14.513], [9.724, 9.224, 12.921]]}, "run_times": ["melt and quench of 2 cells with the learned potential PET-MAD, 64 runs (177 atoms): 2,523 to 6,088 s each on 4 vCPUs (AMD EPYC, Intel Xeon).", "r²SCAN relaxation, 128 runs (177 atoms): 108 to 919 s each on 16 vCPUs (AMD EPYC, Intel Xeon).", "HSE06 single point, 4 runs (177 atoms): 481 to 632 s each on 16 vCPUs (AMD EPYC)."]}